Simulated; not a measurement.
{"formula": "C6H6ClCuNO3", "space_group": "P-1", "property": "Bader charges", "method": {"name": "r²SCAN+rVV10, with Bader's analysis of the density", "program": "our DFT code", "known_error": "In our tests on over 100 crystals, our DFT code's and VASP's mean charges of an element differed by 0.01 e in the median, and by about 0.3 e at most, in perchlorates, where our DFT code's match a calculation with all the electrons."}, "notes": ["Sites are numbered by element in the order of the structure's list, and are given only where an element's atoms differ by 0.05 e or more.", "A Bader charge is not an oxidation state: in a salt it's usually smaller, and in an alloy it also counts how the atoms share the space.", "Our own script averages the atoms' charges, and gives any maximum of the density on a bond between two like atoms of a non-metal or metalloid to those atoms.", "The remaining notes are on the crystal's structure and ground state.", "r²SCAN binds monovalent Cu in oxides too weakly against divalent Cu and the metal, by about 0.1 eV for each Cu atom in our test against measurement. So it makes Cu₂O unstable against CuO and Cu, though the real one is stable. r²SCAN binds monovalent Cu in halides too weakly against divalent Cu and the metal, by 0.3 to 0.5 eV for each Cu atom in our tests against measurement. So it makes the real CuCl, CuBr and CuI unstable, and halides with less Cu too stable.", "Without a U, the gap in r²SCAN+rVV10 of a compound with moments on an open d shell can be several times too narrow.", "r²SCAN+rVV10 can choose the wrong magnetic order, or give one to a crystal that really has none."], "caution": "The crystal's structure or ground state is in some doubt; see the notes after the results.", "structure": {"cell": {"a": 7.304, "b": 9.684, "c": 11.587, "alpha": 110.93, "beta": 103.81, "gamma": 97.27}, "sites": [["N", "2i", 0.2682, 0.3885, 0.1144], ["N", "2i", 0.228, 0.6071, 0.8782], ["H", "2i", 0.2192, 0.1636, 0.7016], ["H", "2i", 0.1877, 0.174, 0.5663], ["H", "2i", 0.1847, 0.1787, 0.9614], ["H", "2i", 0.1618, 0.0339, 0.1012], ["H", "2i", 0.1524, 0.521, 0.5611], ["H", "2i", 0.1447, 0.4038, 0.7183], ["H", "2i", 0.3356, 0.9571, 0.8825], ["H", "2i", 0.3533, 0.5894, 0.277], ["H", "2i", 0.3414, 0.4623, 0.4295], ["H", "2i", 0.3088, 0.8197, 0.0276], ["H", "2i", 0.522, 0.0659, 0.6346], ["H", "2i", 0.5097, 0.1688, 0.5538], ["Cu", "2i", 0.1456, 0.8784, 0.3957], ["Cu", "2i", 0.2495, 0.4989, 0.9971], ["C", "2i", 0.2181, 0.236, 0.0655], ["C", "2i", 0.2049, 0.1569, 0.1428], ["C", "2i", 0.2725, 0.8285, 0.6232], ["C", "2i", 0.1886, 0.5922, 0.6634], ["C", "2i", 0.1839, 0.5256, 0.7505], ["C", "2i", 0.2464, 0.7494, 0.7103], ["C", "2i", 0.2471, 0.2379, 0.276], ["C", "2i", 0.2332, 0.1573, 0.3636], ["C", "2i", 0.2896, 0.8342, 0.8432], ["C", "2i", 0.3125, 0.467, 0.2426], ["C", "2i", 0.3047, 0.3955, 0.3263], ["C", "2i", 0.2761, 0.7594, 0.9237], ["O", "2i", 0.1265, 0.1245, 0.6144], ["O", "2i", 0.1539, 0.7686, 0.5081], ["O", "2i", 0.4076, 0.9435, 0.6709], ["O", "2i", 0.1404, 1.0198, 0.3091], ["O", "2i", 0.3131, 0.2314, 0.4838], ["O", "2i", 0.4, 0.8584, 0.3851], ["Cl", "2i", 0.0446, 0.6715, 0.1364], ["Cl", "2i", 0.4535, 0.3247, 0.8692]], "relaxed_in": "r²SCAN+rVV10", "starting_structure": "a measured one from the Crystallography Open Database"}, "values": {"mean_charges_e": {"N": -1.31, "H": 0.29, "Cu": 1.17, "C": 0.46, "O": -1.24, "Cl": -0.64}, "charges_of_unlike_sites_e": {"H1": 0.62, "H2": 0.65, "H3": 0.11, "H4": 0.09, "H5": 0.09, "H6": 0.12, "H7": 0.09, "H8": 0.14, "H9": 0.09, "H10": 0.12, "H11": 0.67, "H12": 0.64, "Cu1": 1.26, "Cu2": 1.08, "C1": 0.52, "C2": -0.01, "C3": 1.75, "C4": 0.0, "C5": 0.55, "C6": -0.03, "C7": -0.02, "C8": 1.74, "C9": -0.01, "C10": 0.54, "C11": -0.01, "C12": 0.52, "O1": -1.22, "O2": -1.21, "O3": -1.26, "O4": -1.21, "O5": -1.27, "O6": -1.23}, "mean_basin_volumes_Å3": {"N": 12.2, "H": 4.6, "Cu": 10.2, "C": 9.5, "O": 15.7, "Cl": 26.6}}, "ground_state": {"method": "r²SCAN+rVV10", "program": "our DFT code", "energy_above_hull_meV_per_atom": 192, "magnetic_order": "antiferromagnetic"}, "notes_on_the_results": {"notes": ["The remaining notes are on the crystal's structure and ground state.", "The crystal's relaxation moved far from the starting structure.", "Its volume ends 8% smaller and its cell's b ends 8% shorter than in the measured structure from which it began."]}, "run_times": {"this_property": ["Our DFT code, r²SCAN+rVV10 single point with Bader charges (72 atoms, 60 k-points, spin-polarised): 6.3 min on 16 vCPUs (AMD EPYC)."]}}